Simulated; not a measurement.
{"material": "KTaO₃/K₀.₅Na₀.₅Ta₀.₂₅Nb₀.₇₅O₃ on SrTiO₃(001)", "family": "junctions of perovskite oxides", "design": {"substrate": "SrTiO3", "face": "001", "first": "KTaO3", "second": "K0.5Na0.5Ta0.25Nb0.75O3"}, "junction": "KTaO₃/K₀.₅Na₀.₅Ta₀.₂₅Nb₀.₇₅O₃ on SrTiO₃(001)", "structure": "perovskite", "substrate": "SrTiO₃", "face": "(001)", "method": {"program": "dft", "version": "0.2.0 for most permittivities and relaxations of superlattices", "settings": "PAW at 520 eV. Each layer is relaxed in r²SCAN as a strained bulk crystal. Its band edges are those of a dielectric-dependent hybrid, which is PBE0 with its share of exact exchange set once to the inverse of the layer's electronic permittivity in r²SCAN. r²SCAN adds the shifts from a finer k-mesh and from spin–orbit coupling. The potentials at the atoms of an r²SCAN superlattice line up the two layers, whose middles are held while the interfaces relax, and the barriers are the mean of its two interfaces'."}, "check_against_measurements": {"summary": "The barrier for holes was compared with five measured junctions (Schafranek et al., 2011; Treske et al., 2015; Baniecki et al., 2017; Kim et al., 2019; Hoffmann et al., 2026), which are too few for a verdict. Two of the five are photoemission values that their authors think 0.3 and 0.4 eV too small, and two more junctions were left out since laboratories disagree. Its mean error was 0.58 eV in a value, more than the measured values' mean size of 0.34 eV, and 0.43 eV in a change between two junctions, which beats predicting no change (0.73 eV) only through one of the five. Two barriers calculated as 1.1 eV were measured as 0.16 and 0.30 eV, and one calculated as −0.54 eV as 0.15 eV. HSE06, which hadn't been chosen beforehand, did better on the same five, with 0.37 eV in a value and 0.16 eV in a change. The barrier for electrons did worse than predicting no change, with a mean error of 1.2 eV on six junctions, whose values were derived from valence offsets and gaps, or from tunnelling fits that their authors call underestimates (Kim et al., 2017 and 2019; Cho et al., 2021). Alloys and the gaps are unchecked.", "properties": {"barrier for holes": {"bar": "missed, with too few cases, an error in a change of 0.43 eV, against a bar of 0.35 and 0.73 for predicting no change, and an error in a value of 0.58 eV, against a bar of 0.17", "least_change_taken_as_resolved": "0.75 eV"}}, "failed": {"barrier for electrons": "an error in a change of 0.83 eV, against a bar of 0.13 and 0.27 for predicting no change"}}, "warnings": "An alloy is one small ordered cell, the interfaces are undoped, and the atoms don't vibrate. Whether a layer could be grown, or would relax its strain, separate or take another structure, is untested. Each bulk layer keeps a centre of inversion, so a ferroelectric is calculated unpolarised. The superlattice's free planes can polarise. In five junctions with a titanate, barring their moves in the plane changed the r²SCAN line-up by up to 0.05 eV. Relaxed in the DFT code's r²SCAN, eleven alloys' lattice constants lay from 0.1% below to 0.8% above the interpolated ones, so an alloy's strains can be out by that much. Two B cations in equal amounts are in rock-salt order, whose gap may be far from a random alloy's. The layers share an AO plane at one interface and a BO₂ plane at the other, and the barriers are the mean of the two. Those planes leave no charge even where the cations' valences differ, so any electron gas is left out.", "definitions": "The barrier for electrons is the second layer's conduction edge less the first's, and that for holes is the first's valence edge less the second's. Of the four methods, the last is the result, and the only one that the check against measurements speaks of. The substrate only sets the lattice in the plane. Strain is positive under tension, against a lattice that in an alloy is interpolated linearly between calculated ones.", "barriers_from_the_first_layer_into_the_second_eV": {"r²SCAN": {"electrons": -0.44, "holes": -0.052}, "HSE06": {"electrons": -0.493, "holes": -0.065}, "dielectric-dependent hybrid": {"electrons": -0.534, "holes": -0.171}, "that hybrid with spin–orbit coupling": {"electrons": -0.409, "holes": -0.169}}, "calculated_alignment": "straddling (type I)", "layers": [{"material": "KTaO₃", "is_an_ordered_model_of_an_alloy": false, "strains_along_the_cell_vectors_in_the_plane_percent": [-2.11, -2.11], "principal_strains_in_the_plane_percent": [-2.11, -2.11], "strain_along_the_growth_percent": 0.8, "mean_bonds_A": {"Ta–O": 1.972}, "mean_B_O_B_angles_degrees": {"in the plane": 179.8, "across the plane": 180.0}, "electronic_permittivity_r2scan": 4.86, "share_of_exact_exchange": 0.206, "orbitals_of_the_edges_r2scan": {"valence": {"O 2p": 0.999}, "conduction": {"Ta 5d": 1.0}}, "gap_eV": {"r²SCAN": 2.68, "HSE06": 3.64, "dielectric-dependent hybrid": 3.999, "that hybrid with spin–orbit coupling": 3.854}, "structure_before_relaxing_A": {"symbols": ["O", "O", "O", "O", "O", "O", "O", "O", "O", "O", "O", "O", "Ta", "Ta", "Ta", "Ta", "K", "K", "K", "K"], "cell": [[5.524, 0.0, 0.0], [0.0, 5.524, 0.0], [0.0, 0.0, 8.082705]], "positions": [[1.2429, 1.5191, -0.202078], [4.0049, 1.2429, 0.202078], [1.5191, 4.2811, -0.202078], [4.2811, 4.0049, 0.202078], [0.276186, 0.0, 2.020676], [2.485814, 2.762, 2.020676], [1.2429, 1.5191, 4.24343], [4.0049, 1.2429, 3.839274], [1.5191, 4.2811, 4.24343], [4.2811, 4.0049, 3.839274], [-0.276186, 0.0, 6.062029], [3.038186, 2.762, 6.062029], [0.0, 0.0, 0.0], [2.762, 2.762, 0.0], [0.0, 0.0, 4.041352], [2.762, 2.762, 4.041352], [2.762, 0.0, 2.020676], [0.0, 2.762, 2.020676], [2.762, 0.0, 6.062029], [0.0, 2.762, 6.062029]]}, "structure_after_relaxing_A": {"symbols": ["O", "O", "O", "O", "O", "O", "O", "O", "O", "O", "O", "O", "Ta", "Ta", "Ta", "Ta", "K", "K", "K", "K"], "cell": [[5.524, 0.0, 0.0], [0.0, 5.524, 0.0], [0.0, 0.0, 8.043456]], "positions": [[1.378832, 1.383162, 8.042561], [4.140832, 1.378838, 0.000896], [1.383168, 4.145162, 8.042561], [4.145168, 4.140838, 0.000896], [0.00083, 0.000186, 2.010864], [2.76117, 2.762186, 2.010864], [1.378832, 1.383162, 4.022624], [4.140832, 1.378838, 4.020832], [1.383168, 4.145162, 4.022624], [4.145168, 4.140838, 4.020832], [5.52317, -0.000186, 6.032592], [2.76283, 2.761814, 6.032592], [0.0, 0.0, -0.0], [2.762, 2.762, -0.0], [0.0, 0.0, 4.021728], [2.762, 2.762, 4.021728], [2.761977, -3e-06, 2.010864], [2.3e-05, 2.761997, 2.010864], [2.762023, 3e-06, 6.032592], [-2.3e-05, 2.762003, 6.032592]]}}, {"material": "K₀.₅Na₀.₅Ta₀.₂₅Nb₀.₇₅O₃", "is_an_ordered_model_of_an_alloy": true, "strains_along_the_cell_vectors_in_the_plane_percent": [-0.83, -0.83], "principal_strains_in_the_plane_percent": [-0.83, -0.83], "strain_along_the_growth_percent": 1.45, "mean_bonds_A": {"Ta–O": 1.975, "Nb–O": 1.976}, "mean_B_O_B_angles_degrees": {"in the plane": 167.3, "across the plane": 179.9}, "electronic_permittivity_r2scan": 5.36, "share_of_exact_exchange": 0.187, "orbitals_of_the_edges_r2scan": {"valence": {"O 2p": 0.999}, "conduction": {"Ta 5d": 0.007, "Nb 4d": 0.992}}, "gap_eV": {"r²SCAN": 2.189, "HSE06": 3.083, "dielectric-dependent hybrid": 3.294, "that hybrid with spin–orbit coupling": 3.276}, "structure_before_relaxing_A": {"symbols": ["O", "O", "O", "O", "O", "O", "O", "O", "O", "O", "O", "O", "Ta", "Nb", "Nb", "Nb", "K", "Na", "K", "Na"], "cell": [[5.524, 0.0, 0.0], [0.0, 5.524, 0.0], [0.0, 0.0, 7.917296]], "positions": [[1.2429, 1.5191, -0.197912], [4.0049, 1.2429, 0.197912], [1.5191, 4.2811, -0.197912], [4.2811, 4.0049, 0.197912], [0.276229, 0.0, 1.979324], [2.485771, 2.762, 1.979324], [1.5191, 1.2429, 4.15656], [4.2811, 1.5191, 3.760737], [1.2429, 4.0049, 4.15656], [4.0049, 4.2811, 3.760737], [-0.276229, 0.0, 5.937972], [3.038229, 2.762, 5.937972], [0.0, 0.0, 0.0], [2.762, 2.762, 0.0], [0.0, 0.0, 3.958648], [2.762, 2.762, 3.958648], [2.762, 0.0, 1.979324], [0.0, 2.762, 1.979324], [2.762, 0.0, 5.937972], [0.0, 2.762, 5.937972]]}, "structure_after_relaxing_A": {"symbols": ["O", "O", "O", "O", "O", "O", "O", "O", "O", "O", "O", "O", "Ta", "Nb", "Nb", "Nb", "K", "Na", "K", "Na"], "cell": [[5.524, 0.0, 0.0], [0.0, 5.524, 0.0], [2.6e-05, 1.4e-05, 7.991852]], "positions": [[1.215257, 1.546112, 7.991137], [4.00552, 1.244045, 0.000669], [1.518506, 4.279969, 7.991183], [4.308769, 3.977902, 0.000715], [0.000812, -0.000123, 1.995232], [2.760802, 2.762104, 1.999191], [1.521153, 1.239941, 3.99646], [4.313756, 1.550779, 3.995013], [1.210269, 3.973235, 3.996839], [4.002872, 4.284073, 3.995392], [5.523214, 0.000137, 5.99662], [2.763224, 2.76191, 5.992661], [-0.0, 0.0, -0.0], [2.762, 2.762, -0.0], [1.3e-05, 7e-06, 3.995926], [2.762013, 2.762007, 3.995926], [2.762043, 8e-06, 1.999638], [0.000379, 2.762048, 2.001697], [2.761982, 6e-06, 5.992214], [-0.000353, 2.761966, 5.990155]]}}], "superlattice": {"thicknesses_A": {"K₀.₅Na₀.₅Ta₀.₂₅Nb₀.₇₅O₃": 22.0, "KTaO₃": 26.1}, "atoms_held": [1, 3, 6, 8, 11, 14, 17, 20, 23, 26, 29, 31, 34, 36, 39, 42, 45, 48, 51, 53, 56, 59, 63, 66, 70, 73, 76, 79, 82, 85, 89, 92, 95, 98, 102, 105, 108, 111, 115, 118], "structure_before_relaxing_A": {"symbols": ["O", "O", "O", "O", "O", "O", "O", "O", "O", "O", "O", "O", "O", "O", "O", "O", "O", "O", "O", "O", "O", "O", "O", "O", "O", "O", "O", "O", "O", "O", "O", "O", "O", "Ta", "Ta", "Ta", "Nb", "Nb", "Nb", "Nb", "Nb", "Nb", "Nb", "Nb", "K", "K", "K", "Na", "Na", "Na", "K", "K", "Na", "Na", "Na", "O", "O", "O", "O", "O", "O", "O", "O", "O", "O", "O", "O", "O", "O", "O", "O", "O", "O", "O", "O", "O", "O", "O", "O", "O", "O", "O", "O", "O", "O", "O", "O", "O", "O", "O", "O", "O", "O", "O", "Ta", "Ta", "Ta", "Ta", "Ta", "Ta", "Ta", "Ta", "Ta", "Ta", "Ta", "Ta", "Ta", "K", "K", "K", "K", "K", "K", "K", "K", "K", "K", "K", "K", "K"], "cell": [[5.524, 0.0, 0.0], [0.0, 5.524, 0.0], [7.1e-05, 3.8e-05, 48.118825]], "positions": [[1.215303, 1.546136, 48.11811], [1.215257, 1.546112, 7.991137], [1.215283, 1.546126, 15.982989], [4.005546, 1.244059, 7.992521], [4.005572, 1.244073, 15.984373], [1.518552, 4.279993, 48.118156], [1.518506, 4.279969, 7.991183], [1.518532, 4.279983, 15.983035], [4.308795, 3.977916, 7.992567], [4.308821, 3.97793, 15.984419], [0.000812, 5.523877, 1.995232], [0.000838, 5.523891, 9.987084], [0.000864, 5.523905, 17.978936], [2.760802, 2.762104, 1.999191], [2.760828, 2.762118, 9.991043], [2.760854, 2.762132, 17.982895], [1.521153, 1.239941, 3.99646], [1.521179, 1.239955, 11.988312], [1.521205, 1.239969, 19.980164], [4.313756, 1.550779, 3.995013], [4.313782, 1.550793, 11.986865], [4.313808, 1.550807, 19.978717], [1.210269, 3.973235, 3.996839], [1.210295, 3.973249, 11.988691], [1.210321, 3.973263, 19.980543], [4.002872, 4.284073, 3.995392], [4.002898, 4.284087, 11.987244], [4.002924, 4.284101, 19.979096], [5.523214, 0.000137, 5.99662], [5.52324, 0.000151, 13.988472], [2.763224, 2.76191, 5.992661], [2.76325, 2.761924, 13.984513], [2.763276, 2.761938, 21.976365], [0.0, 0.0, -0.0], [2.6e-05, 1.4e-05, 7.991852], [5.2e-05, 2.8e-05, 15.983704], [2.762026, 2.762014, 7.991852], [2.762052, 2.762028, 15.983704], [1.3e-05, 7e-06, 3.995926], [3.9e-05, 2.1e-05, 11.987778], [6.5e-05, 3.5e-05, 19.97963], [2.762013, 2.762007, 3.995926], [2.762039, 2.762021, 11.987778], [2.762065, 2.762035, 19.97963], [2.762043, 8e-06, 1.999638], [2.762069, 2.2e-05, 9.99149], [2.762095, 3.6e-05, 17.983342], [0.000379, 2.762048, 2.001697], [0.000405, 2.762062, 9.993549], [0.000431, 2.762076, 17.985401], [2.761982, 6e-06, 5.992214], [2.762008, 2e-05, 13.984066], [5.523647, 2.761966, 5.990155], [5.523673, 2.76198, 13.982007], [5.523699, 2.761994, 21.973859], [1.378904, 1.3832, 23.987562], [1.378904, 1.3832, 32.031018], [1.378904, 1.3832, 40.074474], [4.140903, 1.378876, 23.989353], [4.140903, 1.378877, 32.032809], [4.140903, 1.378877, 40.076265], [4.140832, 1.378838, 0.000896], [1.383239, 4.1452, 23.987562], [1.383239, 4.1452, 32.031018], [1.383239, 4.1452, 40.074474], [4.145239, 4.140876, 23.989353], [4.145239, 4.140876, 32.032809], [4.145239, 4.140876, 40.076265], [4.145168, 4.140838, 0.000896], [0.000902, 0.000225, 25.999321], [0.000902, 0.000225, 34.042777], [0.000902, 0.000225, 42.086233], [2.761241, 2.762224, 25.999321], [2.761241, 2.762224, 34.042777], [2.761241, 2.762224, 42.086233], [1.378904, 1.3832, 28.011081], [1.378904, 1.3832, 36.054537], [1.378904, 1.3832, 44.097993], [4.140903, 1.378877, 28.009289], [4.140903, 1.378877, 36.052745], [4.140903, 1.378877, 44.096201], [1.383239, 4.1452, 28.011081], [1.383239, 4.1452, 36.054537], [1.383239, 4.1452, 44.097993], [4.145239, 4.140876, 28.009289], [4.145239, 4.140876, 36.052745], [4.145239, 4.140876, 44.096201], [5.523242, 5.523852, 21.977593], [5.523242, 5.523852, 30.021049], [5.523242, 5.523852, 38.064505], [5.523242, 5.523852, 46.107961], [2.762902, 2.761853, 30.021049], [2.762902, 2.761853, 38.064505], [2.762902, 2.761853, 46.107961], [7.2e-05, 3.9e-05, 23.988457], [7.2e-05, 3.9e-05, 32.031913], [7.2e-05, 3.9e-05, 40.075369], [2.762072, 2.762038, 23.988457], [2.762072, 2.762038, 32.031913], [2.762072, 2.762038, 40.075369], [2.762, 2.762, -0.0], [7.2e-05, 3.9e-05, 28.010185], [7.2e-05, 3.9e-05, 36.053641], [7.2e-05, 3.9e-05, 44.097097], [2.762072, 2.762038, 28.010185], [2.762071, 2.762038, 36.053641], [2.762072, 2.762038, 44.097097], [2.762048, 3.6e-05, 25.999321], [2.762048, 3.6e-05, 34.042777], [2.762048, 3.6e-05, 42.086233], [9.5e-05, 2.762035, 25.999321], [9.5e-05, 2.762036, 34.042777], [9.5e-05, 2.762035, 42.086233], [2.762094, 4.2e-05, 21.977593], [2.762094, 4.2e-05, 30.021049], [2.762094, 4.2e-05, 38.064505], [2.762094, 4.2e-05, 46.107961], [4.8e-05, 2.762041, 30.021049], [5.524048, 2.762042, 38.064505], [5.524048, 2.762041, 46.107961]]}, "structure_after_relaxing_A": {"symbols": ["O", "O", "O", "O", "O", "O", "O", "O", "O", "O", "O", "O", "O", "O", "O", "O", "O", "O", "O", "O", "O", "O", "O", "O", "O", "O", "O", "O", "O", "O", "O", "O", "O", "Ta", "Ta", "Ta", "Nb", "Nb", "Nb", "Nb", "Nb", "Nb", "Nb", "Nb", "K", "K", "K", "Na", "Na", "Na", "K", "K", "Na", "Na", "Na", "O", "O", "O", "O", "O", "O", "O", "O", "O", "O", "O", "O", "O", "O", "O", "O", "O", "O", "O", "O", "O", "O", "O", "O", "O", "O", "O", "O", "O", "O", "O", "O", "O", "O", "O", "O", "O", "O", "O", "Ta", "Ta", "Ta", "Ta", "Ta", "Ta", "Ta", "Ta", "Ta", "Ta", "Ta", "Ta", "Ta", "K", "K", "K", "K", "K", "K", "K", "K", "K", "K", "K", "K", "K"], "cell": [[5.524, 0.0, 0.0], [0.0, 5.524, 0.0], [7.1e-05, 3.8e-05, 48.118825]], "positions": [[1.317714, 1.447452, 48.148687], [1.215257, 1.546112, 7.991137], [1.214814, 1.546767, 15.984836], [4.005546, 1.244059, 7.992521], [4.00479, 1.243558, 15.985982], [1.430983, 4.197449, 48.119666], [1.518506, 4.279969, 7.991183], [1.519233, 4.280482, 15.984867], [4.308795, 3.977916, 7.992567], [4.309273, 3.977311, 15.985863], [-0.000438, 5.525682, 1.999504], [0.000838, 5.523891, 9.987084], [0.000547, 5.523914, 17.98193], [2.761747, 2.76476, 1.998995], [2.760828, 2.762118, 9.991043], [2.761326, 2.762298, 17.987139], [1.522889, 1.238616, 3.994932], [1.521179, 1.239955, 11.988312], [1.523459, 1.238273, 19.986036], [4.315988, 1.55456, 3.995194], [4.313782, 1.550793, 11.986865], [4.315959, 1.553486, 19.983962], [1.206206, 3.969982, 3.99667], [1.210295, 3.973249, 11.988691], [1.20806, 3.970747, 19.985365], [3.999057, 4.287624, 3.995031], [4.002898, 4.284087, 11.987244], [4.000757, 4.286065, 19.98563], [5.523194, 0.000906, 5.996468], [5.52324, 0.000151, 13.988472], [2.762914, 2.762515, 5.991597], [2.76325, 2.761924, 13.984513], [2.762805, 2.762194, 21.982525], [-5.3e-05, -0.003191, 0.00427], [2.6e-05, 1.4e-05, 7.991852], [1.1e-05, 3e-05, 15.986119], [2.762026, 2.762014, 7.991852], [2.762029, 2.762038, 15.986001], [-0.000527, -0.000474, 3.995986], [3.9e-05, 2.1e-05, 11.987778], [0.000134, 0.000193, 19.985587], [2.761678, 2.762385, 3.995258], [2.762039, 2.762021, 11.987778], [2.762054, 2.76221, 19.985706], [2.762054, 0.002171, 1.988018], [2.762069, 2.2e-05, 9.99149], [2.762034, 0.000172, 17.986865], [-0.000365, 2.755612, 2.032244], [0.000405, 2.762062, 9.993549], [-0.000132, 2.762347, 17.986064], [2.76138, 0.001356, 5.992443], [2.762008, 2e-05, 13.984066], [5.523741, 2.761823, 5.992231], [5.523673, 2.76198, 13.982007], [5.523591, 2.761629, 21.947469], [1.333646, 1.429302, 23.959561], [1.378904, 1.3832, 32.031018], [1.38078, 1.381535, 40.074999], [4.107403, 1.345364, 23.977804], [4.140903, 1.378877, 32.032809], [4.142782, 1.38122, 40.075449], [4.096403, 1.338876, 0.002683], [1.417993, 4.180132, 23.977442], [1.383239, 4.1452, 32.031018], [1.38112, 4.143536, 40.074718], [4.191213, 4.095889, 23.959682], [4.145239, 4.140876, 32.032809], [4.143094, 4.143205, 40.07553], [4.199614, 4.089247, 0.026711], [0.00058, 0.000309, 25.993357], [0.000902, 0.000225, 34.042777], [-0.000104, 0.000638, 42.086705], [2.762195, 2.762441, 25.993391], [2.761241, 2.762224, 34.042777], [2.761676, 2.762948, 42.08655], [1.383857, 1.378684, 28.005467], [1.378904, 1.3832, 36.054537], [1.384059, 1.378951, 44.098613], [4.145609, 1.383607, 28.005757], [4.140903, 1.378877, 36.052745], [4.145688, 1.385452, 44.09717], [1.378913, 4.140877, 28.006292], [1.383239, 4.1452, 36.054537], [1.377539, 4.141191, 44.097195], [4.14069, 4.145819, 28.005044], [4.145239, 4.140876, 36.052745], [4.139301, 4.14762, 44.099029], [5.524017, 5.524699, 21.98175], [5.523555, 5.524168, 30.018488], [5.523242, 5.523852, 38.064505], [5.523672, 5.526745, 46.109354], [2.762761, 2.762141, 30.018515], [2.762902, 2.761853, 38.064505], [2.761119, 2.763284, 46.109305], [0.000499, 0.000489, 23.979813], [7.2e-05, 3.9e-05, 32.031913], [-0.000109, 0.000348, 40.076288], [2.762473, 2.762505, 23.980147], [2.762072, 2.762038, 32.031913], [2.761983, 2.762387, 40.076036], [2.761096, 2.759196, 0.003182], [0.00024, 0.000247, 28.00618], [7.2e-05, 3.9e-05, 36.053641], [-0.000345, 0.001409, 44.098754], [2.762304, 2.762256, 28.006398], [2.762071, 2.762038, 36.053641], [2.761558, 2.763396, 44.098057], [2.762434, 0.000421, 25.991147], [2.762048, 3.6e-05, 34.042777], [2.761797, 0.000835, 42.087209], [0.000409, 2.762404, 25.987905], [9.5e-05, 2.762036, 34.042777], [-0.000263, 2.762838, 42.087465], [2.762265, 0.000272, 21.993118], [2.762098, 0.000119, 30.018716], [2.762094, 4.2e-05, 38.064505], [2.762106, 0.001403, 46.10907], [0.00019, 2.762117, 30.018445], [5.524048, 2.762042, 38.064505], [5.52289, 2.762931, 46.113736]]}}, "run_times": ["r²SCAN relaxation of a strained layer in the DFT code, 4 runs (20 atoms): 23 to 75 s each on 16 vCPUs (AMD EPYC, Intel Xeon).", "r²SCAN bands and permittivity of a strained layer in the DFT code, 2 runs (20 atoms): 101 to 160 s each on 16 vCPUs (Intel Xeon).", "r²SCAN, HSE06, dielectric-dependent hybrid and spin–orbit levels of a strained layer in the DFT code, 2 runs (20 atoms): 118 to 190 s each on 16 vCPUs (AMD EPYC, Intel Xeon).", "r²SCAN relaxation of the superlattice (120 atoms): 162 s on 16 vCPUs (AMD EPYC)."]}